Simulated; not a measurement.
{"material": "amorphous Ba₀.₆Y₀.₄O₁.₂ on SiGe₃", "family": "amorphous insulators on silicon, germanium and other cubic channels", "design": {"channel": "SiGe3", "host": "Ba", "guest": "Y", "share": 0.4, "nitrogen": 0}, "what": "one periodic stack of amorphous Ba₀.₆Y₀.₄O₁.₂ and SiGe₃(001), with two interfaces", "formula": "Ba30Y20Ge64O76Si24", "method": "A stack is periodic, with two abrupt interfaces on SiGe₃(001), and has no native oxide, interlayer, hydrogen or fixed charge. The insulator has just enough extra anions to take the electrons of the faces' cut bonds. The channel is an unstrained, ordered cell of eight atoms, and not a random alloy. The insulator was melted and quenched between the faces by the learned potential PET-MAD, with every mass set to 25 u, under restraints that keep the channel whole, its back bonds free of anions, the anions apart and the film unpolarised. Then r²SCAN relaxed it for up to about eight steps at one k-point, with the channel's inner planes held, and lined up the two sides by the potentials at their atoms. The insulator's edges are medians over 6 cells of the glass alone, which PET-MAD quenched and r²SCAN relaxed. They are from PBE0 with 1/ε∞ of exact exchange, in one snapshot of PET-MAD's zero-point and 300 K vibrations. The channel's edges are HSE06's at r²SCAN's lattice, with the valence edge raised as spin–orbit coupling raises r²SCAN's. The code is our DFT code, but for the channel's lattice and spin–orbit shift and the glass's ε∞, which are VASP's.", "check_against_measurements": {"summary": "This method failed its check, against internal photoemission from one group on 12 channels and photoemission from seven groups on silicon. Between channels, a change in the insulator's conduction edge over the channel's valence edge was 0.68 eV off (root mean square), where 0.5 was allowed and predicting no change gives 0.70. A change of insulator was 0.69 eV off for electrons, against 0.64, and 0.87 for holes, against 0.92. Without silica, both were about twice as far off as predicting no change. Against internal photoemission, the conduction edges of insulators other than silica lay 0.5 eV too low on silicon, on average, and 0.5 eV too high on germanium. Barriers for holes were 0.7 eV too high on average, and Al₂O₃'s and HfO₂'s on silicon 0.9 to 2.3 eV too high. Nine of the alloy channels weren't compared, SiGe among them. The channel's gap, which the barrier for electrons subtracts, is unchecked, as are the density, the permittivity and the bonds.", "properties": {}}, "caveats": ["The potential feels no long-range field, and it sets where the ions near the interface end up, and so the interface's dipole. Melting eight pairs again in r²SCAN moved their mean barriers by up to 0.7 eV, and the standard errors leave that out.", "A stack has a gap if r²SCAN gives it over 0.3 eV at its one k-point. The others are averaged in, and the mean is unsound if they are the majority.", "By our own rule, a cell is partly crystallised if its cations' strongest Bragg peak is over half a perfect crystal's. Glassy ones have 0.15 to 0.4 of it, and some lie between.", "The hybrid's gaps of these glasses can miss those of real films by about 2 eV either way. Silica's is 9.9 eV against a measured 8.9 (Afanas'ev and Stesmans, 2000)."], "this_stack": {"electron_barrier_ev": 2.202, "hole_barrier_ev": 1.404, "r2scan_gap_at_one_k_point_ev": 0.026}, "mean_of_all_stacks": {"electron_barrier_ev": 1.89, "hole_barrier_ev": 1.717, "percent_with_a_gap": 70.0}, "partly_crystallised": false, "strongest_bragg_peak_of_the_cations": 0.186, "mean_atom_of_the_channel_faces": {"bonds_to_insulator_anions": 1.875, "bonds_to_insulator_cations": 0.0, "bonds_along_the_face": 0.125, "share_with_under_four_bonds": 0.0}, "largest_force_left_ev_angstrom": 0.161, "quench_ps": 13.8, "structure_from_learned_potential": {"lattice_angstrom": [[11.229, 0.0, 0.0], [0.0, 11.229, 0.0], [0.0, 0.0, 35.928]], "sites_fractional": [["Ge", 0.9943, 0.9747, 0.396], ["Ge", 0.2766, 0.2597, 0.3874], ["Ge", 0.0183, 0.5177, 0.3908], ["Ge", 0.2267, 0.7456, 0.3942], ["Ge", 0.5177, 0.0202, 0.3879], ["Ge", 0.7305, 0.2216, 0.3928], ["Ge", 0.477, 0.4786, 0.3944], ["Ge", 0.7712, 0.7693, 0.3928], ["Ge", 0.3831, 0.126, 0.347], ["Ge", 0.3716, 0.6263, 0.3554], ["Ge", 0.8769, 0.1152, 0.3547], ["Ge", 0.8726, 0.6237, 0.352], ["Si", 0.13, 0.3762, 0.3525], ["Si", 0.1262, 0.878, 0.3516], ["Si", 0.6254, 0.3738, 0.3547], ["Si", 0.6336, 0.8786, 0.3524], ["Si", 0.2494, 0.9994, 0.3131], ["Si", 0.25, 0.5014, 0.3141], ["Si", 0.7521, 0.999, 0.3133], ["Si", 0.747, 0.4971, 0.3147], ["Ge", 0.0005, 0.2496, 0.3152], ["Ge", 0.0008, 0.7513, 0.3132], ["Ge", 0.5069, 0.2571, 0.3116], ["Ge", 0.5023, 0.7514, 0.3154], ["Ge", 0.1264, 0.1236, 0.2735], ["Ge", 0.3736, 0.3764, 0.2735], ["Ge", 0.1264, 0.6236, 0.2735], ["Ge", 0.3736, 0.8764, 0.2735], ["Ge", 0.6264, 0.1236, 0.2735], ["Ge", 0.8736, 0.3764, 0.2735], ["Ge", 0.6264, 0.6236, 0.2735], ["Ge", 0.8736, 0.8764, 0.2735], ["Ge", 0.0014, 0.9986, 0.2335], ["Ge", 0.2486, 0.2514, 0.2335], ["Ge", 0.0014, 0.4986, 0.2335], ["Ge", 0.2486, 0.7514, 0.2335], ["Ge", 0.5014, 0.9986, 0.2335], ["Ge", 0.7486, 0.2514, 0.2335], ["Ge", 0.5014, 0.4986, 0.2335], ["Ge", 0.7486, 0.7514, 0.2335], ["Ge", 0.3736, 0.1236, 0.1945], ["Ge", 0.3736, 0.6236, 0.1945], ["Ge", 0.8736, 0.1236, 0.1945], ["Ge", 0.8736, 0.6236, 0.1945], ["Si", 0.1264, 0.3764, 0.1945], ["Si", 0.1264, 0.8764, 0.1945], ["Si", 0.6264, 0.3764, 0.1945], ["Si", 0.6264, 0.8764, 0.1945], ["Si", 0.2486, 0.9986, 0.1563], ["Si", 0.2486, 0.4986, 0.1563], ["Si", 0.7486, 0.9986, 0.1563], ["Si", 0.7486, 0.4986, 0.1563], ["Ge", 0.0014, 0.2514, 0.1563], ["Ge", 0.0014, 0.7514, 0.1563], ["Ge", 0.5014, 0.2514, 0.1563], ["Ge", 0.5014, 0.7514, 0.1563], ["Ge", 0.1264, 0.1236, 0.1172], ["Ge", 0.3736, 0.3764, 0.1172], ["Ge", 0.1264, 0.6236, 0.1172], ["Ge", 0.3736, 0.8764, 0.1172], ["Ge", 0.6264, 0.1236, 0.1172], ["Ge", 0.8736, 0.3764, 0.1172], ["Ge", 0.6264, 0.6236, 0.1172], ["Ge", 0.8736, 0.8764, 0.1172], ["Ge", 0.9979, 0.0028, 0.0774], ["Ge", 0.2442, 0.2559, 0.0763], ["Ge", 0.9982, 0.5024, 0.0778], ["Ge", 0.2504, 0.7515, 0.0802], ["Ge", 0.4976, 0.0044, 0.0778], ["Ge", 0.744, 0.2552, 0.0779], ["Ge", 0.5045, 0.4989, 0.075], ["Ge", 0.7499, 0.7487, 0.0757], ["Ge", 0.3691, 0.1297, 0.0382], ["Ge", 0.3716, 0.6306, 0.0402], ["Ge", 0.8702, 0.1322, 0.0397], ["Ge", 0.8749, 0.6188, 0.0354], ["Si", 0.1184, 0.3827, 0.0382], ["Si", 0.1306, 0.8768, 0.0431], ["Si", 0.6351, 0.3795, 0.0344], ["Si", 0.6281, 0.8843, 0.0406], ["Si", 0.2577, 0.984, 0.0036], ["Si", 0.2312, 0.5252, 0.0038], ["Si", 0.7317, 0.0217, 0.0023], ["Si", 0.7969, 0.459, 0.996], ["Ge", 0.9553, 0.293, 0.0016], ["Ge", 0.0289, 0.7391, 0.0027], ["Ge", 0.5161, 0.2351, 0.9982], ["Ge", 0.4798, 0.782, 0.0037], ["O", 0.1853, 0.0372, 0.9692], ["O", 0.7384, 0.5927, 0.6759], ["Ba", 0.3696, 0.6275, 0.9146], ["O", 0.2413, 0.1186, 0.5076], ["Ba", 0.3424, 0.1691, 0.8005], ["O", 0.2048, 0.8367, 0.5714], ["O", 0.4113, 0.6812, 0.7971], ["Ba", 0.7715, 0.0878, 0.4884], ["O", 0.3392, 0.1017, 0.6692], ["O", 0.716, 0.7115, 0.4342], ["Y", 0.828, 0.565, 0.6189], ["O", 0.917, 0.2607, 0.5162], ["Y", 0.0441, 0.0246, 0.7711], ["Ba", 0.6256, 0.9114, 0.6194], ["Y", 0.8935, 0.5066, 0.7027], ["Ba", 0.9039, 0.7207, 0.8075], ["Y", 0.8324, 0.0079, 0.8608], ["O", 0.2195, 0.4287, 0.6253], ["O", 0.6072, 0.2015, 0.7333], ["Ba", 0.4917, 0.0059, 0.9282], ["O", 0.891, 0.8606, 0.4121], ["Ba", 0.5256, 0.5326, 0.6539], ["O", 0.5265, 0.7533, 0.959], ["O", 0.7672, 0.0669, 0.6283], ["O", 0.7738, 0.4936, 0.9537], ["O", 0.43, 0.965, 0.4236], ["O", 0.8694, 0.3876, 0.6511], ["Ba", 0.0128, 0.7255, 0.4691], ["O", 0.0537, 0.0122, 0.4401], ["O", 0.6257, 0.1136, 0.4117], ["O", 0.3666, 0.3721, 0.4095], ["O", 0.111, 0.8391, 0.7777], ["O", 0.1218, 0.5006, 0.5115], ["O", 0.5145, 0.5262, 0.4394], ["Ba", 0.7171, 0.3424, 0.7888], ["O", 0.8981, 0.6794, 0.7354], ["O", 0.7947, 0.205, 0.8613], ["O", 0.7049, 0.8748, 0.7004], ["Y", 0.79, 0.7611, 0.5424], ["O", 0.4802, 0.9813, 0.7888], ["Ba", 0.7403, 0.4901, 0.4542], ["O", 0.201, 0.7199, 0.8836], ["Ba", 0.2192, 0.567, 0.8252], ["Ba", 0.3268, 0.4393, 0.4885], ["O", 0.8467, 0.6008, 0.5114], ["O", 0.9975, 0.2224, 0.9597], ["O", 0.3141, 0.4654, 0.9736], ["Ba", 0.0284, 0.6186, 0.9062], ["O", 0.2209, 0.5967, 0.7361], ["Y", 0.2111, 0.4787, 0.6839], ["O", 0.1184, 0.633, 0.4072], ["Ba", 0.2919, 0.8894, 0.6352], ["O", 0.6222, 0.1115, 0.9923], ["Ba", 0.0702, 0.023, 0.5532], ["Ba", 0.0083, 0.2898, 0.8629], ["O", 0.4259, 0.401, 0.5532], ["Ba", 0.6778, 0.3399, 0.9], ["Y", 0.432, 0.092, 0.5281], ["Ba", 0.1954, 0.5934, 0.575], ["Y", 0.4154, 0.5311, 0.7514], ["O", 0.3347, 0.3991, 0.7905], ["Ba", 0.6934, 0.9962, 0.7599], ["O", 0.3666, 0.8957, 0.9909], ["Ba", 0.691, 0.2578, 0.5881], ["O", 0.8231, 0.7558, 0.6023], ["Y", 0.5867, 0.6223, 0.819], ["O", 0.1016, 0.1503, 0.623], ["Ba", 0.8968, 0.8998, 0.6632], ["Y", 0.2615, 0.0063, 0.4556], ["Y", 0.4634, 0.2306, 0.6952], ["Y", 0.1487, 0.1115, 0.6883], ["Ba", 0.3602, 0.8457, 0.7475], ["O", 0.9988, 0.0466, 0.8953], ["O", 0.9958, 0.8095, 0.9612], ["O", 0.4866, 0.6814, 0.7107], ["Y", 0.0852, 0.732, 0.723], ["O", 0.0113, 0.4879, 0.8238], ["O", 0.8769, 0.3663, 0.742], ["O", 0.0503, 0.5936, 0.6763], ["O", 0.3994, 0.9303, 0.4989], ["Y", 0.5197, 0.573, 0.5587], ["O", 0.541, 0.286, 0.644], ["Ba", 0.0904, 0.3413, 0.7661], ["O", 0.4231, 0.6797, 0.5996], ["O", 0.2118, 0.1141, 0.7454], ["Y", 0.9536, 0.4464, 0.5291], ["O", 0.3896, 0.4119, 0.7014], ["O", 0.9805, 0.4762, 0.5871], ["O", 0.6481, 0.9545, 0.8786], ["O", 0.796, 0.2658, 0.4347], ["O", 0.1059, 0.3201, 0.6899], ["O", 0.1059, 0.1547, 0.8154], ["O", 0.5979, 0.7653, 0.5425], ["O", 0.5337, 0.7163, 0.872], ["Y", 0.3885, 0.8164, 0.5486], ["Y", 0.9896, 0.015, 0.9507], ["Ba", 0.7175, 0.7503, 0.9141], ["O", 0.8967, 0.9012, 0.5199], ["Ba", 0.157, 0.9216, 0.8587], ["O", 0.7949, 0.974, 0.9655], ["O", 0.4288, 0.9964, 0.58], ["O", 0.1351, 0.6229, 0.9869], ["O", 0.1387, 0.8867, 0.6878], ["O", 0.2402, 0.8043, 0.4398], ["Ba", 0.3473, 0.2514, 0.6049], ["Ba", 0.4909, 0.7599, 0.458], ["Ba", 0.2358, 0.2838, 0.9385], ["O", 0.6769, 0.5046, 0.5899], ["O", 0.6789, 0.7697, 0.7912], ["O", 0.1789, 0.4386, 0.8975], ["O", 0.6108, 0.5295, 0.7642], ["O", 0.6118, 0.1509, 0.5293], ["O", 0.476, 0.2453, 0.9514], ["O", 0.3862, 0.6444, 0.5171], ["Ba", 0.0302, 0.2554, 0.4538], ["O", 0.8911, 0.8077, 0.8745], ["O", 0.9627, 0.479, 0.4347], ["Y", 0.5089, 0.887, 0.8404], ["O", 0.6681, 0.4757, 0.8494], ["Ba", 0.7946, 0.2048, 0.6886], ["Y", 0.0435, 0.3344, 0.6287], ["Y", 0.6772, 0.7005, 0.7269], ["O", 0.2349, 0.183, 0.4274], ["O", 0.8804, 0.9819, 0.8037], ["O", 0.3748, 0.988, 0.8703], ["O", 0.9648, 0.0687, 0.7161]]}, "structure_after_r2scan": {"lattice_angstrom": [[11.229, 0.0, 0.0], [0.0, 11.229, 0.0], [0.0, 0.0, 35.928]], "sites_fractional": [["Ge", 0.9941, 0.9721, 0.3944], ["Ge", 0.2719, 0.2561, 0.3864], ["Ge", 0.016, 0.5147, 0.3889], ["Ge", 0.2236, 0.7392, 0.3915], ["Ge", 0.5166, 0.0174, 0.3894], ["Ge", 0.7341, 0.2224, 0.3918], ["Ge", 0.4781, 0.4723, 0.393], ["Ge", 0.7686, 0.765, 0.3912], ["Ge", 0.3813, 0.1214, 0.3473], ["Ge", 0.3728, 0.6229, 0.3545], ["Ge", 0.878, 0.115, 0.3535], ["Ge", 0.8724, 0.6226, 0.3501], ["Si", 0.1289, 0.3744, 0.3513], ["Si", 0.1261, 0.8759, 0.3498], ["Si", 0.6272, 0.372, 0.3532], ["Si", 0.6305, 0.8772, 0.3521], ["Si", 0.2491, 0.9984, 0.3123], ["Si", 0.2501, 0.5002, 0.3137], ["Si", 0.7511, 0.9979, 0.3133], ["Si", 0.7466, 0.4966, 0.3136], ["Ge", 0.0003, 0.2492, 0.3142], ["Ge", 0.0001, 0.751, 0.3124], ["Ge", 0.5053, 0.2543, 0.3119], ["Ge", 0.5013, 0.7505, 0.3149], ["Ge", 0.1264, 0.1236, 0.2735], ["Ge", 0.3736, 0.3764, 0.2735], ["Ge", 0.1264, 0.6236, 0.2735], ["Ge", 0.3736, 0.8764, 0.2735], ["Ge", 0.6264, 0.1236, 0.2735], ["Ge", 0.8736, 0.3764, 0.2735], ["Ge", 0.6264, 0.6236, 0.2735], ["Ge", 0.8736, 0.8764, 0.2735], ["Ge", 0.0014, 0.9986, 0.2335], ["Ge", 0.2486, 0.2514, 0.2335], ["Ge", 0.0014, 0.4986, 0.2335], ["Ge", 0.2486, 0.7514, 0.2335], ["Ge", 0.5014, 0.9986, 0.2335], ["Ge", 0.7486, 0.2514, 0.2335], ["Ge", 0.5014, 0.4986, 0.2335], ["Ge", 0.7486, 0.7514, 0.2335], ["Ge", 0.3736, 0.1236, 0.1945], ["Ge", 0.3736, 0.6236, 0.1945], ["Ge", 0.8736, 0.1236, 0.1945], ["Ge", 0.8736, 0.6236, 0.1945], ["Si", 0.1264, 0.3764, 0.1945], ["Si", 0.1264, 0.8764, 0.1945], ["Si", 0.6264, 0.3764, 0.1945], ["Si", 0.6264, 0.8764, 0.1945], ["Si", 0.2486, 0.9986, 0.1563], ["Si", 0.2486, 0.4986, 0.1563], ["Si", 0.7486, 0.9986, 0.1563], ["Si", 0.7486, 0.4986, 0.1563], ["Ge", 0.0014, 0.2514, 0.1563], ["Ge", 0.0014, 0.7514, 0.1563], ["Ge", 0.5014, 0.2514, 0.1563], ["Ge", 0.5014, 0.7514, 0.1563], ["Ge", 0.1264, 0.1236, 0.1172], ["Ge", 0.3736, 0.3764, 0.1172], ["Ge", 0.1264, 0.6236, 0.1172], ["Ge", 0.3736, 0.8764, 0.1172], ["Ge", 0.6264, 0.1236, 0.1172], ["Ge", 0.8736, 0.3764, 0.1172], ["Ge", 0.6264, 0.6236, 0.1172], ["Ge", 0.8736, 0.8764, 0.1172], ["Ge", 0.9988, 0.0016, 0.0775], ["Ge", 0.2451, 0.2545, 0.0761], ["Ge", 0.9976, 0.5019, 0.0774], ["Ge", 0.2516, 0.75, 0.0796], ["Ge", 0.4971, 0.004, 0.0774], ["Ge", 0.7442, 0.2537, 0.0774], ["Ge", 0.504, 0.4989, 0.0747], ["Ge", 0.7483, 0.749, 0.0755], ["Ge", 0.3684, 0.1272, 0.0366], ["Ge", 0.3698, 0.6268, 0.0382], ["Ge", 0.8693, 0.1275, 0.039], ["Ge", 0.8717, 0.618, 0.0343], ["Si", 0.1172, 0.3791, 0.0377], ["Si", 0.1303, 0.8757, 0.0425], ["Si", 0.6338, 0.3783, 0.0332], ["Si", 0.6248, 0.8826, 0.0393], ["Si", 0.2559, 0.9807, 0.0019], ["Si", 0.2255, 0.522, 0.0021], ["Si", 0.7288, 0.0198, 0.001], ["Si", 0.7961, 0.4551, 0.9948], ["Ge", 0.9533, 0.2892, 0.0007], ["Ge", 0.0267, 0.7388, 0.0025], ["Ge", 0.5165, 0.2328, 0.9962], ["Ge", 0.4768, 0.7808, 0.0017], ["O", 0.1821, 0.0339, 0.9675], ["O", 0.7121, 0.5469, 0.6732], ["Ba", 0.3716, 0.6192, 0.9147], ["O", 0.2574, 0.1162, 0.5047], ["Ba", 0.3237, 0.1207, 0.7982], ["O", 0.1879, 0.7898, 0.5717], ["O", 0.3868, 0.6173, 0.7962], ["Ba", 0.7678, 0.0711, 0.4876], ["O", 0.3197, 0.0496, 0.6667], ["O", 0.7201, 0.7044, 0.4327], ["Y", 0.8141, 0.5269, 0.6188], ["O", 0.8874, 0.2446, 0.5148], ["Y", 0.0258, 0.9726, 0.7693], ["Ba", 0.6025, 0.8716, 0.6261], ["Y", 0.8616, 0.4585, 0.7026], ["Ba", 0.8843, 0.6859, 0.8052], ["Y", 0.8255, 0.9755, 0.8594], ["O", 0.2032, 0.3822, 0.6256], ["O", 0.5817, 0.1508, 0.7334], ["Ba", 0.4955, 0.9965, 0.9278], ["O", 0.8876, 0.8601, 0.4084], ["Ba", 0.5018, 0.4814, 0.6522], ["O", 0.5228, 0.7531, 0.9564], ["O", 0.755, 0.0216, 0.6285], ["O", 0.7745, 0.4881, 0.9519], ["O", 0.4419, 0.9677, 0.4283], ["O", 0.8426, 0.34, 0.6489], ["Ba", 0.9932, 0.729, 0.4694], ["O", 0.0545, 0.0044, 0.4381], ["O", 0.6252, 0.1175, 0.4084], ["O", 0.3668, 0.3668, 0.4063], ["O", 0.0865, 0.7866, 0.7728], ["O", 0.1069, 0.4289, 0.5106], ["O", 0.5206, 0.5144, 0.4373], ["Ba", 0.6922, 0.2919, 0.7894], ["O", 0.8714, 0.6346, 0.7321], ["O", 0.7819, 0.1715, 0.8579], ["O", 0.6713, 0.8304, 0.6972], ["Y", 0.7759, 0.7338, 0.5428], ["O", 0.4553, 0.9304, 0.789], ["Ba", 0.7406, 0.4813, 0.4555], ["O", 0.1941, 0.6851, 0.8818], ["Ba", 0.1984, 0.5184, 0.827], ["Ba", 0.3221, 0.3889, 0.4912], ["O", 0.854, 0.5895, 0.5097], ["O", 0.9898, 0.2192, 0.9578], ["O", 0.2978, 0.4647, 0.9686], ["Ba", 0.0238, 0.5994, 0.9114], ["O", 0.2056, 0.5562, 0.7312], ["Y", 0.1891, 0.4262, 0.6841], ["O", 0.1117, 0.6331, 0.4043], ["Ba", 0.2834, 0.8309, 0.6378], ["O", 0.6263, 0.1146, 0.9883], ["Ba", 0.0617, 0.9768, 0.5588], ["Ba", 0.9989, 0.2469, 0.8622], ["O", 0.4104, 0.3732, 0.5564], ["Ba", 0.678, 0.3137, 0.901], ["Y", 0.4275, 0.052, 0.5299], ["Ba", 0.1929, 0.5371, 0.5738], ["Y", 0.3928, 0.479, 0.7497], ["O", 0.2983, 0.347, 0.7858], ["Ba", 0.6675, 0.9467, 0.7588], ["O", 0.3626, 0.8918, 0.9878], ["Ba", 0.6815, 0.2171, 0.5901], ["O", 0.802, 0.7187, 0.6021], ["Y", 0.5667, 0.5789, 0.8167], ["O", 0.084, 0.1101, 0.6191], ["Ba", 0.8773, 0.8517, 0.6632], ["Y", 0.2625, 0.9988, 0.4555], ["Y", 0.4411, 0.1792, 0.6944], ["Y", 0.1281, 0.0593, 0.6862], ["Ba", 0.3323, 0.7889, 0.7493], ["O", 0.9868, 0.0245, 0.8956], ["O", 0.9952, 0.8067, 0.9602], ["O", 0.4606, 0.6309, 0.7083], ["Y", 0.0609, 0.6797, 0.7196], ["O", 0.9945, 0.4383, 0.8157], ["O", 0.852, 0.3131, 0.7406], ["O", 0.021, 0.532, 0.6754], ["O", 0.372, 0.8966, 0.5], ["Y", 0.5136, 0.5396, 0.5568], ["O", 0.5241, 0.2337, 0.6438], ["Ba", 0.0692, 0.2833, 0.7637], ["O", 0.4192, 0.6462, 0.5981], ["O", 0.1928, 0.059, 0.7428], ["Y", 0.9319, 0.422, 0.5321], ["O", 0.3683, 0.3599, 0.6994], ["O", 0.9712, 0.4433, 0.5888], ["O", 0.6436, 0.9251, 0.8772], ["O", 0.7984, 0.2616, 0.4336], ["O", 0.087, 0.2632, 0.6879], ["O", 0.0925, 0.0954, 0.8147], ["O", 0.5863, 0.7211, 0.5329], ["O", 0.5319, 0.6832, 0.8694], ["Y", 0.3676, 0.7765, 0.5493], ["Y", 0.983, 0.0098, 0.9519], ["Ba", 0.7141, 0.7251, 0.914], ["O", 0.8879, 0.8711, 0.5178], ["Ba", 0.146, 0.8927, 0.8622], ["O", 0.7897, 0.9683, 0.9642], ["O", 0.4129, 0.9512, 0.5803], ["O", 0.1287, 0.6203, 0.986], ["O", 0.1149, 0.8328, 0.6833], ["O", 0.2461, 0.801, 0.4352], ["Ba", 0.3262, 0.2024, 0.6055], ["Ba", 0.4859, 0.7373, 0.4623], ["Ba", 0.2276, 0.2716, 0.9399], ["O", 0.6835, 0.4682, 0.5801], ["O", 0.6563, 0.7238, 0.7865], ["O", 0.1489, 0.4019, 0.8924], ["O", 0.5896, 0.4824, 0.7618], ["O", 0.6051, 0.1112, 0.5292], ["O", 0.4745, 0.2443, 0.9493], ["O", 0.369, 0.6047, 0.5165], ["Ba", 0.0321, 0.2567, 0.4592], ["O", 0.8882, 0.7744, 0.8728], ["O", 0.9576, 0.4727, 0.4313], ["Y", 0.5003, 0.8559, 0.8424], ["O", 0.6384, 0.4282, 0.8473], ["Ba", 0.7745, 0.1566, 0.6894], ["Y", 0.022, 0.2927, 0.6289], ["Y", 0.6503, 0.6537, 0.7249], ["O", 0.2304, 0.1797, 0.426], ["O", 0.8601, 0.9369, 0.8016], ["O", 0.3688, 0.9542, 0.8728], ["O", 0.9476, 0.0181, 0.7143]]}, "definitions": "The barrier for holes is the channel's valence edge less the insulator's, and that for electrons is the insulator's conduction edge less the channel's. By our own rule, the glass's valence edge passes over one filled level for every 20 anions, which in oxides usually puts it 0.2 to 0.7 eV under the highest, and with nitrogen can put it further. Its conduction edge passes over up to as many empty levels that are spread over fewer than ten atoms.", "run_times": ["r²SCAN and HSE06 on the channel's crystal in our DFT code (8 atoms): 227 s on 16 vCPUs (AMD EPYC).", "melt, quench and vibrations of the glass with PET-MAD, 6 runs (88 atoms): 1,200 to 1,798 s each on 4 vCPUs (AMD EPYC).", "r²SCAN relaxation of the glass in our DFT code, 6 runs (88 atoms): 262 to 971 s each on 16 vCPUs (AMD EPYC, Intel Xeon).", "levels of the glass in our DFT code, once with HSE06 and twice with dielectric-dependent PBE0, 6 runs (88 atoms): 263 to 503 s each on 16 vCPUs (AMD EPYC, Intel Xeon).", "melt and quench of the insulator on the channel with PET-MAD, 10 runs (214 atoms): 664 to 1,320 s each on 16 vCPUs (AMD EPYC, Intel Xeon).", "r²SCAN relaxation of the stack in our DFT code, 10 runs (214 atoms): 333 to 560 s each on 16 vCPUs (AMD EPYC, Intel Xeon)."]}